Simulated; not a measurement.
{"formula": "Ba2H2BrCl", "space_group": "P4mm", "property": "spin–orbit splittings at the band edges", "method": {"name": "r²SCAN with spin–orbit coupling", "program": "dft", "known_error": "In our tests on 11 semiconductors with no atom heavier than tellurium, r²SCAN's split-off energies were typically 5% under the measured ones (in Carrier and Wei, arXiv:cond-mat/0403409), while its gaps are usually too narrow, and its spin splittings have had only one test against measurement (Sakano et al., arXiv:1205.3005)."}, "notes": ["The bands, and so the gap, were made self-consistent with spin–orbit coupling, with no atom moved.", "The remaining notes are on the crystal's structure and ground state.", "The gap in r²SCAN is typically 20 to 30% too narrow, by our tests."], "values": {"r²SCAN_gap_without_the_coupling_eV": 3.69, "r²SCAN_gap_with_the_coupling_eV": 3.68, "valence_top_at": "Z", "conduction_bottom_at": "Z", "valence_spin_splitting_meV": 7, "valence_spin_splitting_coefficient_α_eV_Å": 0.06, "conduction_spin_splitting_meV": 0, "conduction_spin_splitting_coefficient_α_eV_Å": "under 0.05"}, "structure": {"cell": {"a": 4.477, "c": 7.334}, "sites": [["Ba", "1a", 0, 0, 0], ["Ba", "1b", 0.5, 0.5, 0.4], ["H", "2c", 0.5, 0, 0.2009], ["Br", "1a", 0, 0, 0.5479], ["Cl", "1b", 0.5, 0.5, 0.8599]], "relaxed_in": "r²SCAN", "starting_structure": "a calculated one from the Open Quantum Materials Database"}, "ground_state": {"method": "r²SCAN", "program": "dft", "energy_above_hull_meV_per_atom": 6, "magnetic_order": "none"}, "notes_on_the_results": {"notes": ["Without the coupling, neither edge is a threefold level that lies clear of the other bands, so no split-off energy is given.", "Spins at the valence edge: the band's two branches lie 7.0 meV apart. The edge lies 0.059 Å⁻¹ from Z, where time reversal makes them meet, and under 1 meV higher than the band there. Near Z they part by 2αk, with a linear coefficient α of 0.06 eV Å across [0 0 1] and next to nothing along it. The spins circle round the point at right angles to k, in Rashba's pattern. Their component along any one axis makes up at most 50% of their squared length, with each direction of k weighted by its splitting squared. Rashba's pattern makes up 100% of the spins' squared length, with the same weights.", "Spins at the conduction edge: the band's two branches lie within 1 meV of each other. Near Z they have no splitting that is linear in k, or one with a coefficient under 0.05 eV Å."]}, "run_times": {"this_property": ["r²SCAN+SOC single point with band energies (6 atoms, 75 k-points, with a search for the band edges over many further k-points): 11 s on 16 vCPUs (AMD EPYC)."]}}